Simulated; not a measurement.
{"formula": "CsCdBr3", "space_group": "P6_3/mmc", "property": "point defect", "of": {"defect": "interstitial Br"}, "method": {"name": "HSE06 supercell at one k-point, with the atoms held where r²SCAN+rVV10 left them after a search in PBEsol, and corrected for its size", "program": "VASP 6.6.1, with our DFT code for the band gap and the permittivities, and pydefect 0.10.1 for the correction"}, "notes": ["Charges from +1 to −1 were calculated, in a supercell of 50 atoms whose images lie 10.1 Å apart. There, at one mean-value k-point, away from Γ, VASP relaxed nine defect structures with PBEsol, and then, with r²SCAN+rVV10, the best at each charge that the defect held. A relaxation stops, often at its first step in the second functional, once it is predicted to gain under 4 meV more in the first or 8 meV in the second, and that gain is counted. One that runs out of steps may have up to 50 meV left. The size correction (after Kumagai and Oba) uses a static permittivity of 6.8 to 10.9 by axis.", "Each charge's spin was chosen at a k-point that splits degenerate levels, and in PBEsol unless another came close there, so a higher one may be the true one. Only its likeliest places were calculated, so a lower one may have been missed. Only the nearest neighbours are listed, so longer bonds may be left out.", "The remaining notes are on the crystal's structure and ground state.", "The gap of a halide in r²SCAN+rVV10 is typically 25 to 35% too narrow, by our tests."], "caution": "Some of these results are doubtful; see the notes after them.", "structure": {"cell": {"a": 7.637, "c": 6.656}, "sites": [["Cs", "2c", "1/3", "2/3", 0.25], ["Cd", "2a", 0, 0, 0], ["Br", "6h", 0.8321, 0.6642, 0.25]], "relaxed_in": "r²SCAN+rVV10", "starting_structure": "a measured one from the Crystallography Open Database"}, "values": {"host_band_gap_eV": 4.12, "stable_charges": [1, 0, -1], "transition_levels": [{"charges": "+1/0", "above_valence_band_eV": 1.42, "below_conduction_band_eV": 2.7}, {"charges": "0/-1", "above_valence_band_eV": 1.71, "below_conduction_band_eV": 2.41}]}, "ground_state": {"method": "r²SCAN+rVV10", "program": "our DFT code", "energy_above_hull_meV_per_atom": 0, "magnetic_order": "none"}, "notes_on_the_results": {"notes": ["VASP then ran HSE06 on three of the defect's structures and on the perfect cell, with the atoms held. Those are the states that were stable in r²SCAN or might become so, and the hybrid hasn't tested any other charge. The valence-band top is the perfect cell's highest level, moved by r²SCAN's step from its k-point to the true top, and the gap of 4.1 eV is HSE06's by our DFT code.", "As the Fermi level rises through the gap, the defect's charge goes from +1 to 0, then −1. (+1/0) lies 1.42 eV above the valence-band top and 2.70 eV below the conduction-band bottom. (0/−1) lies 1.71 eV above the valence-band top and 2.41 eV below the conduction-band bottom.", "Counting from the valence-band top, the study from r²SCAN+rVV10's energies, in the same gap, has (+1/0) at 1.29 eV; (0/−1) at 1.83 eV.", "At a charge of −1, it has 2 Cd at 2.68 to 2.82 Å and 2 Cs at 3.35 Å, and one Cd atom has moved 1.3 Å towards it. At a charge of 0, with one unpaired electron and 80% of the atoms' spin on two Br, it has 1 Cd at 2.67 Å, 2 Br at 2.86 to 3.09 Å and 2 Cs at 3.47 Å, and one Br atom has moved 1.1 Å away from it. At a charge of +1, it has 2 Br at 2.51 Å.", "HSE06 often makes so wide a gap too narrow, by a few tenths of an eV or, in the widest, by over 2 eV, so levels may lie further from one edge or both than is given, and one just inside the true gap may be missed.", "The remaining notes are on the crystal's structure and ground state.", "The crystal's relaxation began in space group P6_3mc with 10 atoms in the primitive cell, and ended within 0.03 Å of the higher symmetry of space group P6_3/mmc."], "on_the_method": {"known_error": "This sort of defect wasn't checked systematically, but donors' levels deeper than 0.1 eV were 0.3 eV from measured ones on average, and anion vacancies' 0.5 eV."}}, "run_times": {"this_property": ["Our DFT code, r²SCAN single point, 2 runs (10 atoms): 8 s (36 k-points) and 14 s (150 k-points) on 4 vCPUs (AMD EPYC).", "Our DFT code, r²SCAN single point with band energies, 2 runs (10 atoms, 36 k-points): 10 s (bands at 8 k-points) and 17 s (bands at 40 k-points) on 4 vCPUs (AMD EPYC).", "Our DFT code, HSE06 single point with band energies (10 atoms, 3×3×3 k-mesh, bands at 1 k-point): 64 s on 16 vCPUs (Intel Xeon).", "Our DFT code, r²SCAN single point with band energies (10 atoms, 80 k-points, bands at 4 k-points): 14 s on 4 vCPUs (Intel Xeon 6975P-C).", "Our DFT code, r²SCAN DFPT Γ-point phonons, permittivity and Born charges with their ground state (10 atoms, 36 k-points, further k-points of its own for the field's response): 2.8 min on 4 vCPUs (Intel Xeon Platinum 8175M).", "pydefect, finite-size charge corrections, 11 runs: 2 to 4 s each on 4 vCPUs (AMD EPYC), summing to 28 s.", "Its runs, timed or not, include those on the perfect crystal, and the semilocal search for the defect's structures."]}}